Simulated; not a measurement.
{"series": "Ions by the loss of X from SiBrX2, in the gas", "what_changes": "the ligand X", "about": "These values are gathered from the members' own records, and the series may have further members that aren't given here. A pair of members is compared in the methods that have both. The methods disagree on it if two put it in opposite orders, each by more than any stated margin, and it's otherwise too close to tell if one is within that margin. Signs are counted likewise. A percentage is null where the mean size is within the margin. Agreement between methods doesn't show that they're right.", "quantities": [{"quantity": "the threshold at 0 K of dissociative attachment, with the electron on what is lost, in eV", "methods_and_checks": ["A threshold is the least energy that an electron has to bring for the parts at rest, with no barrier or resonance calculated, and a negative one means that the step gives out energy. Single points in PySCF, in a triple-zeta basis with diffuse functions (quadruple zeta for CCSD(T)), on ωB97X-D3(BJ) structures, with a shared spin–orbit shift and, unless the value is vertical, zero-point energy. A member may never have been made. Each ion has the lowest form that any start reached. Other isomers weren't searched for, and may lie lower. Thresholds of attachment aren't checked against measurements."], "members": [{"member": "e⁻ + SiH2Br → SiHBr + H⁻ (X = H)", "ωB97M-V": 1.61, "PBE0-D3(BJ)": 1.99, "r²SCAN-D4": 2.05, "B2GP-PLYP-D3(BJ)": 1.99, "CCSD(T)": 1.76}, {"member": "e⁻ + SiMe2Br → SiMeBr + CH3⁻ (X = Me)", "ωB97M-V": 2.23, "PBE0-D3(BJ)": 2.6, "r²SCAN-D4": 2.63, "B2GP-PLYP-D3(BJ)": 2.45, "CCSD(T)": 2.3}, {"member": "e⁻ + SiF2Br → SiFBr + F⁻ (X = F)", "ωB97M-V": 1.09, "PBE0-D3(BJ)": 1.38, "r²SCAN-D4": 1.57, "B2GP-PLYP-D3(BJ)": 1.26, "CCSD(T)": 1.25}, {"member": "e⁻ + SiCl2Br → SiClBr + Cl⁻ (X = Cl)", "ωB97M-V": -0.85, "PBE0-D3(BJ)": -0.52, "r²SCAN-D4": -0.43, "B2GP-PLYP-D3(BJ)": -0.66, "CCSD(T)": -0.73}, {"member": "e⁻ + SiBrI2 → SiBrI + I⁻ (X = I)", "ωB97M-V": -1.61, "PBE0-D3(BJ)": -1.25, "r²SCAN-D4": -1.24, "B2GP-PLYP-D3(BJ)": -1.34, "CCSD(T)": -1.53}, {"member": "e⁻ + SiBr(NMe2)2 → SiBr(NMe2) + NMe2⁻ (X = NMe2, dimethylamido)", "ωB97M-V": 1.36, "PBE0-D3(BJ)": 1.6, "r²SCAN-D4": 1.58, "B2GP-PLYP-D3(BJ)": 1.53, "CCSD(T)": 1.46}, {"member": "e⁻ + SiBr(OMe)2 → SiBr(OMe) + OCH3⁻ (X = OMe, methoxo)", "ωB97M-V": 1.22, "PBE0-D3(BJ)": 1.45, "r²SCAN-D4": 1.55, "B2GP-PLYP-D3(BJ)": 1.42, "CCSD(T)": 1.36}], "agreement": {"margin": 0.05, "all methods": {"on_each_member's_sign": {"agree": 7, "disagree": 0}, "on_each_pair's_order": {"agree": 18, "disagree": 0, "too_close_to_tell": 3}}, "PBE0-D3(BJ) against ωB97M-V": {"on_each_member's_sign": {"agree": 7, "disagree": 0}, "on_each_pair's_order": {"agree": 21, "disagree": 0}, "mean_difference": 0.314, "mean_absolute_difference_as_percent_of_the_mean_size": 22.1, "mean_absolute_difference_in_changes_between_members_as_percent_of_their_mean_size": 4.7}, "r²SCAN-D4 against ωB97M-V": {"on_each_member's_sign": {"agree": 7, "disagree": 0}, "on_each_pair's_order": {"agree": 18, "disagree": 0, "too_close_to_tell": 3}, "mean_difference": 0.38, "mean_absolute_difference_as_percent_of_the_mean_size": 26.7, "mean_absolute_difference_in_changes_between_members_as_percent_of_their_mean_size": 6.3}, "B2GP-PLYP-D3(BJ) against ωB97M-V": {"on_each_member's_sign": {"agree": 7, "disagree": 0}, "on_each_pair's_order": {"agree": 21, "disagree": 0}, "mean_difference": 0.229, "mean_absolute_difference_as_percent_of_the_mean_size": 16.0, "mean_absolute_difference_in_changes_between_members_as_percent_of_their_mean_size": 5.1}, "CCSD(T) against ωB97M-V": {"on_each_member's_sign": {"agree": 7, "disagree": 0}, "on_each_pair's_order": {"agree": 21, "disagree": 0}, "mean_difference": 0.117, "mean_absolute_difference_as_percent_of_the_mean_size": 8.2, "mean_absolute_difference_in_changes_between_members_as_percent_of_their_mean_size": 2.7}}}, {"quantity": "the threshold at 0 K of dissociative ionisation, in eV", "methods_and_checks": ["A threshold is the least energy that an electron has to bring for the parts at rest, with no barrier or resonance calculated, and a negative one means that the step gives out energy. Single points in PySCF, in a triple-zeta basis with diffuse functions (quadruple zeta for CCSD(T)), on ωB97X-D3(BJ) structures, with a shared spin–orbit shift and, unless the value is vertical, zero-point energy. A member may never have been made. Each ion has the lowest form that any start reached. Other isomers weren't searched for, and may lie lower. The check that follows covers only the members that are marked as within it. On 16 measured thresholds of dissociative ionisation (of halomethanes, three hydrides and three carbonyls), ωB97M-V is off by a mean of 0.25 eV (2.1%), which passes the limit of 3% that was set beforehand, as do its trends."], "members": [{"member": "e⁻ + SiH2Br → SiHBr⁺ + H + 2 e⁻ (X = H)", "ωB97M-V": 11.38, "PBE0-D3(BJ)": 11.43, "r²SCAN-D4": 11.49, "B2GP-PLYP-D3(BJ)": 11.38, "CCSD(T)": 11.51}, {"member": "e⁻ + SiMe2Br → SiMeBr⁺ + CH3 + 2 e⁻ (X = Me)", "ωB97M-V": 10.76, "PBE0-D3(BJ)": 10.83, "r²SCAN-D4": 10.69, "B2GP-PLYP-D3(BJ)": 10.75, "CCSD(T)": 10.88}, {"member": "e⁻ + SiF2Br → SiFBr⁺ + F + 2 e⁻ (X = F)", "ωB97M-V": 14.3, "PBE0-D3(BJ)": 14.32, "r²SCAN-D4": 14.45, "B2GP-PLYP-D3(BJ)": 14.36, "CCSD(T)": 14.47}, {"member": "e⁻ + SiCl2Br → SiClBr⁺ + Cl + 2 e⁻ (X = Cl)", "ωB97M-V": 12.17, "PBE0-D3(BJ)": 12.27, "r²SCAN-D4": 12.29, "B2GP-PLYP-D3(BJ)": 12.16, "CCSD(T)": 12.22}, {"member": "e⁻ + SiBrI2 → SiBrI⁺ + I + 2 e⁻ (X = I)", "ωB97M-V": 10.31, "PBE0-D3(BJ)": 10.54, "r²SCAN-D4": 10.48, "B2GP-PLYP-D3(BJ)": 10.41, "CCSD(T)": 10.35}, {"member": "e⁻ + SiBr(NMe2)2 → SiBr(NMe2)⁺ + NMe2 + 2 e⁻ (X = NMe2, dimethylamido)", "ωB97M-V": 10.35, "PBE0-D3(BJ)": 10.31, "r²SCAN-D4": 10.18, "B2GP-PLYP-D3(BJ)": 10.34, "CCSD(T)": 10.45}, {"member": "e⁻ + SiBr(OMe)2 → SiBr(OMe)⁺ + OCH3 + 2 e⁻ (X = OMe, methoxo)", "ωB97M-V": 11.69, "PBE0-D3(BJ)": 11.67, "r²SCAN-D4": 11.65, "B2GP-PLYP-D3(BJ)": 11.78, "CCSD(T)": 11.9}], "agreement": {"margin": 0.05, "all methods": {"on_each_member's_sign": {"agree": 7, "disagree": 0}, "on_each_pair's_order": {"agree": 20, "disagree": 1}}, "PBE0-D3(BJ) against ωB97M-V": {"on_each_member's_sign": {"agree": 7, "disagree": 0}, "on_each_pair's_order": {"agree": 20, "disagree": 0, "too_close_to_tell": 1}, "mean_difference": 0.0586, "mean_absolute_difference_as_percent_of_the_mean_size": 0.7, "mean_absolute_difference_in_changes_between_members_as_percent_of_their_mean_size": 6.7}, "r²SCAN-D4 against ωB97M-V": {"on_each_member's_sign": {"agree": 7, "disagree": 0}, "on_each_pair's_order": {"agree": 20, "disagree": 0, "too_close_to_tell": 1}, "mean_difference": 0.0386, "mean_absolute_difference_as_percent_of_the_mean_size": 1.0, "mean_absolute_difference_in_changes_between_members_as_percent_of_their_mean_size": 9.8}, "B2GP-PLYP-D3(BJ) against ωB97M-V": {"on_each_member's_sign": {"agree": 7, "disagree": 0}, "on_each_pair's_order": {"agree": 20, "disagree": 0, "too_close_to_tell": 1}, "mean_difference": 0.0314, "mean_absolute_difference_as_percent_of_the_mean_size": 0.3, "mean_absolute_difference_in_changes_between_members_as_percent_of_their_mean_size": 3.6}, "CCSD(T) against ωB97M-V": {"on_each_member's_sign": {"agree": 7, "disagree": 0}, "on_each_pair's_order": {"agree": 20, "disagree": 0, "too_close_to_tell": 1}, "mean_difference": 0.117, "mean_absolute_difference_as_percent_of_the_mean_size": 1.0, "mean_absolute_difference_in_changes_between_members_as_percent_of_their_mean_size": 4.7}}}, {"quantity": "the threshold at 0 K of dissociative attachment, with the electron on what remains, in eV", "methods_and_checks": ["A threshold is the least energy that an electron has to bring for the parts at rest, with no barrier or resonance calculated, and a negative one means that the step gives out energy. Single points in PySCF, in a triple-zeta basis with diffuse functions (quadruple zeta for CCSD(T)), on ωB97X-D3(BJ) structures, with a shared spin–orbit shift and, unless the value is vertical, zero-point energy. A member may never have been made. Each ion has the lowest form that any start reached. Other isomers weren't searched for, and may lie lower. Thresholds of attachment aren't checked against measurements."], "members": [{"member": "e⁻ + SiH2Br → SiHBr⁻ + H (X = H)", "ωB97M-V": 1.18, "PBE0-D3(BJ)": 1.15, "r²SCAN-D4": 1.23, "B2GP-PLYP-D3(BJ)": 1.23, "CCSD(T)": 1.19}, {"member": "e⁻ + SiMe2Br → SiMeBr⁻ + CH3 (X = Me)", "ωB97M-V": 1.41, "PBE0-D3(BJ)": 1.45, "r²SCAN-D4": 1.33, "B2GP-PLYP-D3(BJ)": 1.43, "CCSD(T)": 1.36}, {"member": "e⁻ + SiF2Br → SiFBr⁻ + F (X = F)", "ωB97M-V": 3.59, "PBE0-D3(BJ)": 3.54, "r²SCAN-D4": 3.76, "B2GP-PLYP-D3(BJ)": 3.7, "CCSD(T)": 3.68}, {"member": "e⁻ + SiCl2Br → SiClBr⁻ + Cl (X = Cl)", "ωB97M-V": 1.51, "PBE0-D3(BJ)": 1.57, "r²SCAN-D4": 1.67, "B2GP-PLYP-D3(BJ)": 1.55, "CCSD(T)": 1.48}, {"member": "e⁻ + SiBrI2 → SiBrI⁻ + I (X = I)", "ωB97M-V": -0.22, "PBE0-D3(BJ)": 0.01, "r²SCAN-D4": 0.01, "B2GP-PLYP-D3(BJ)": -0.02, "CCSD(T)": -0.22}, {"member": "e⁻ + SiBr(NMe2)2 → SiBr(NMe2)⁻ + NMe2 (X = NMe2, dimethylamido)", "ωB97M-V": 1.49, "PBE0-D3(BJ)": 1.48, "r²SCAN-D4": 1.43, "B2GP-PLYP-D3(BJ)": 1.61, "CCSD(T)": 1.56}, {"member": "e⁻ + SiBr(OMe)2 → SiBr(OMe)⁻ + OCH3 (X = OMe, methoxo)", "ωB97M-V": 2.19, "PBE0-D3(BJ)": 2.13, "r²SCAN-D4": 2.2, "B2GP-PLYP-D3(BJ)": 2.37, "CCSD(T)": 2.32}], "agreement": {"margin": 0.05, "all methods": {"on_each_member's_sign": {"agree": 6, "disagree": 0, "too_close_to_tell": 1}, "on_each_pair's_order": {"agree": 19, "disagree": 1, "too_close_to_tell": 1}}, "PBE0-D3(BJ) against ωB97M-V": {"on_each_member's_sign": {"agree": 6, "disagree": 0, "too_close_to_tell": 1}, "on_each_pair's_order": {"agree": 19, "disagree": 0, "too_close_to_tell": 2}, "mean_difference": 0.0257, "mean_absolute_difference_as_percent_of_the_mean_size": 4.1, "mean_absolute_difference_in_changes_between_members_as_percent_of_their_mean_size": 8.6}, "r²SCAN-D4 against ωB97M-V": {"on_each_member's_sign": {"agree": 6, "disagree": 0, "too_close_to_tell": 1}, "on_each_pair's_order": {"agree": 20, "disagree": 0, "too_close_to_tell": 1}, "mean_difference": 0.0686, "mean_absolute_difference_as_percent_of_the_mean_size": 6.6, "mean_absolute_difference_in_changes_between_members_as_percent_of_their_mean_size": 11.4}, "B2GP-PLYP-D3(BJ) against ωB97M-V": {"on_each_member's_sign": {"agree": 6, "disagree": 0, "too_close_to_tell": 1}, "on_each_pair's_order": {"agree": 20, "disagree": 0, "too_close_to_tell": 1}, "mean_difference": 0.103, "mean_absolute_difference_as_percent_of_the_mean_size": 6.2, "mean_absolute_difference_in_changes_between_members_as_percent_of_their_mean_size": 6.6}, "CCSD(T) against ωB97M-V": {"on_each_member's_sign": {"agree": 7, "disagree": 0}, "on_each_pair's_order": {"agree": 20, "disagree": 0, "too_close_to_tell": 1}, "mean_difference": 0.0314, "mean_absolute_difference_as_percent_of_the_mean_size": 3.3, "mean_absolute_difference_in_changes_between_members_as_percent_of_their_mean_size": 6.3}}}]}